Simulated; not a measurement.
{"formula": "ZnAs2", "space_group": "P2_1/c", "property": "barrier to an atom's migration", "of": {"atom": "Zn", "mechanism": "interstitial", "path": "the easiest"}, "method": {"name": "r²SCAN in a supercell, on paths from nudged elastic bands in the learned potential PET-MAD", "program": "The DFT code, with UPET 0.3.1 and ASE 3.30 for the paths", "known_error": "For insulators' own interstitials we have compared only four barriers with measurements, and plain r²SCAN was 0.2 to 0.4 eV too low for F in three fluorites, and 0.06 for Ag in AgBr."}, "notes": ["The barrier is the least energy, above the lowest form of one isolated interstitial, at which the hops that were found join into an endless path. The energy to make the interstitial, its binding to other defects, and zero-point motion are left out.", "The supercell has 48 atoms and repeats every 10.9 Å, with the crystal's lattice held. The supercell is neutral, but its interstitial may pass charge to the crystal's bands, and a real one may be charged.", "The potential's own figures, the hops' lengths and the size corrections come from structures that the learned potential PET-MAD relaxed and DFT didn't. The potential was trained on r²SCAN.", "Each energy has its own size correction, for the strain between the defect and its periodic copies, which the potential finds in a cell of 288 atoms.", "For such a defect a potential can be much farther from DFT than for a simple ion in a salt.", "The search follows a limited number of forms and hops, and can miss a lower path.", "Fixed settings of the search for hops, unless a run says otherwise: BFGS relaxes the defect's forms to 0.015 eV/Å or for 150 steps, whichever comes first. Each hop is first relaxed halfway along, in up to 5 of the roomiest ways past the atoms in between. Only hops that may bear on a barrier, and a few more, get a band, by one of those ways. Another way gets one only if its middle lies below that band's top, so a lower way can be missed. A band starts with 5 to 9 images between its ends, and has springs of 1 eV/Å² and the improved tangent. FIRE moves it to 0.3 eV/Å or for 25 steps, and then, with its top image climbing and looser limits for the others, to 0.04 eV/Å or for 80 steps. A band that passes a resting place is split there. A top image that hasn't settled is then moved on its own, by BFGS. A hop is given up if its ends relax to other places, if over 0.12 eV/Å is left on its top image, or if an atom jumps over 2.2 Å between images. In a larger cell BFGS relaxes each form and saddle to 0.01 eV/Å or for 110 steps, with a saddle kept from moving along its unstable mode, or along its band if none is found. It counts as lost there if its fastest atom's distance to one of its 4 nearest neighbours changes by over 0.3 Å. Any band still running 120 minutes into the search is stopped, and so is any relaxation at 180 minutes.", "Fixed settings of the denser bands in PET-MAD: up to 12 hops that still have no saddle, and may decide the easiest path or the barrier that was asked for, get such bands from two starts, and keep the lower. Those have 7 to 35 images between their ends, whatever number the run has set, and springs of 5 eV/Å². FIRE moves them whole for up to 250 steps, and only then do their top images climb, by BFGS. They are given up 220 minutes into the search, and in this potential the search's other two limits on time are 180 minutes longer than usual.", "Fixed settings of DFT's correction of a hop: it takes up to 10 quasi-Newton steps, which start from the potential's force constants and move no atom over 0.2 Å. They end once the next is predicted to change the energy by under 0.02 eV, or 0.06 after the last that is allowed, and that change is added. A saddle whose first forces reach 0.15 eV/Å (rms) is also tested by a step off it, if any step is left."], "structure": {"cell": {"a": 9.274, "b": 7.69, "c": 8.015, "beta": 102.48}, "sites": [["Zn", "4e", 0.0817, 0.2493, 0.3946], ["Zn", "4e", 0.3888, 0.6002, 0.2232], ["As", "4e", 0.067, 0.7442, 0.8924], ["As", "4e", 0.2377, 0.5127, 0.4329], ["As", "4e", 0.2434, 0.5082, 0.9364], ["As", "4e", 0.3852, 0.5759, 0.7194]], "relaxed_in": "r²SCAN", "starting_structure": "a measured one from the Crystallography Open Database"}, "values": {"barrier_eV": 0.5, "path_crosses_the_crystal": "along c", "hops_calculated_in_DFT": [{"between": "form A and form B", "length_Å": 2.14, "saddle_above_the_lowest_form_eV": 0.47}, {"between": "form A and form B", "length_Å": 2.34, "saddle_above_the_lowest_form_eV": 0.5}], "energy_above_the_lowest_form_eV": {"form A": 0.0, "form B": 0.41}, "neighbours_of_the_moving_atom": {"at_the_limiting_saddle": "3 Zn at 2.70 to 2.87 Å and 4 As at 2.71 to 2.82 Å", "nearest_other_atom_there": "As at 3.37 Å", "nearest_Zn_there_had_they_not_moved": "2.67 to 2.89 Å"}, "size_correction_in_the_barrier_eV": -0.02, "by_the_learned_potential_alone": {"barrier_eV": 0.37, "energies_along_the_limiting_hop_without_size_correction_eV": [0.0, 0.07, 0.17, 0.29, 0.37, 0.39, 0.37], "limiting_hop_bows_by_Å": 0.1}}, "ground_state": {"method": "r²SCAN", "program": "dft", "energy_above_hull_meV_per_atom": 0, "magnetic_order": "none"}, "notes_on_the_results": {"notes": ["As the potential relaxes it, without DFT, the interstitial can rest in several forms. Form A is at (0.45, 0.25, 0.49), with 2 Zn at 2.71 to 2.74 Å and 4 As at 2.75 to 2.91 Å. Form B, which is 0.35 eV higher, is at (0.34, 0.27, 0.22), with 6 As at 2.77 to 3.20 Å and 4 Zn at 2.77 to 3.11 Å. Form C, which is 0.62 eV higher, is at (0.09, 0.99, 0.15), with 3 Zn at 2.49 to 2.88 Å and 7 As at 2.56 to 2.97 Å. Form D, which is 0.64 eV higher, is at (0.08, 0.52, 0.15), with 2 Zn at 2.47 to 2.86 Å and 5 As at 2.56 to 2.75 Å.", "The interstitial and the saddle were both started with a spin, and ended with none.", "On the potential's interstitial and saddle, r²SCAN found forces of 0.10 eV/Å (rms). Relaxing them in r²SCAN moved atoms by up to 0.20 Å. That took 1 step for the interstitial and 1 step for the saddle.", "Of 80 candidate hops, the potential has a finished band for 64. The search dropped 8 of the 80 beforehand, for lying over about 5 eV halfway or for sliding to another resting place. With no correction for the cell's size, it has the limiting hop's top at 0.39 eV. The lowest hops that this calculation left to the potential are one from form B to form C, of 3.12 Å, with its top at 0.92 eV; one from form A to form A, of 3.91 Å, at 0.94 eV; one from form A to form A, of 3.99 Å, at 0.95 eV. Those with no finished band include one from form C to form D, in which 2 atoms move, by 2.87 and 2.83 Å, whose roughly relaxed middle lies at 0.78 eV (though its saddle is probably over 1.25).", "By the potential alone, on structures that it relaxed and with its size corrections, joining hops into one network in the bc plane takes 0.52 eV more than its own easiest path.", "Joining hops into one network in all three directions takes 1.46 eV without a size correction, by a calculation that rests partly on structures which only the potential relaxed. As the potential relaxes it, the path of the 1.46 eV hop bows 2.0 Å, so there may be other ways between its ends, which weren't followed.", "In the supercell the potential has 0.39 eV for the saddle that limits its own easiest path, and on the same structures, with no atom moved, a second potential, PET-OMat, has 0.31 eV.", "The remaining notes are on the crystal's structure and ground state.", "At its size, the gap in r²SCAN is typically 20 to 40% too narrow, by our tests, and can be under half the real one."]}, "run_times": {"this_property": ["The learned potential PET-MAD, relaxations and nudged elastic bands for an interstitial's hops, then single points of the smaller cell in PET-OMat (49 atoms, at least 64 paths, minima and saddles relaxed again with 289 atoms): 69 min on 16 vCPUs (AMD EPYC).", "The learned potential PET-MAD, finite-difference Hessian to precondition DFT's steps, 4 runs (49 atoms): 36 to 38 s each on 4 vCPUs (AMD EPYC), summing to 2.4 min.", "r²SCAN single point, 8 runs (49 atoms, 4 k-points, spin-polarised): 15 to 41 s each on 16 vCPUs, summing to 3.4 min.", "Together these used 19 vCPU-hours."]}}